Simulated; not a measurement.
{"formula": "Hf2Ru3Ir3", "space_group": "Pmmm", "property": "Mössbauer parameters", "of": {"nucleus": "99Ru"}, "method": {"name": "r²SCAN", "program": "dft", "known_error": "In our tests its isomer shifts missed 11 measured ones by 0.06 mm/s on average, of a range of 1.9."}, "notes": ["The parameters are for atoms at rest. Velocities are for the γ ray of 89.4 keV. The coupling is eQVzz, for the excited level's tabulated quadrupole moment Q of +231 mb (Stone, IAEA, INDC(NDS)-0833, 2021). A site's number counts its element's sites in the structure's order.", "The isomer shift is against Ru metal, from the density at the nucleus by a straight line that is fitted to the measured shifts of 11 sites. Four of those are complex ions, which we calculated in salts of our own choice. We haven't compared this nucleus's calculated couplings with measured ones.", "Spin–orbit coupling is left out, which can move the gradients at and beside Hf and Ir. In our tests it moved some heavy elements' by next to nothing, and Bi's in Bi₂Se₃ by over half."], "values": {"sites": {"Ru1": {"isomer_shift_mm_per_s": -0.08, "quadrupole_coupling_mm_per_s": 0.22, "Vzz_1e21_V_per_m2": 2.83, "asymmetry": 0.74, "Vzz_axis": "along a"}, "Ru2": {"isomer_shift_mm_per_s": -0.09, "quadrupole_coupling_mm_per_s": -0.22, "Vzz_1e21_V_per_m2": -2.82, "asymmetry": 0.47, "Vzz_axis": "along c"}, "Ru3": {"isomer_shift_mm_per_s": -0.15, "quadrupole_coupling_mm_per_s": -0.06}}, "mean_isomer_shift_mm_per_s": -0.1}, "structure": {"cell": {"a": 3.925, "b": 3.926, "c": 7.899}, "sites": [["Hf", "2q", 0, 0, 0.2505], ["Ru", "1b", 0.5, 0, 0], ["Ru", "1e", 0, 0.5, 0], ["Ru", "1g", 0, 0.5, 0.5], ["Ir", "1d", 0.5, 0, 0.5], ["Ir", "2t", 0.5, 0.5, 0.2497]], "relaxed_in": "r²SCAN", "starting_structure": "a calculated one from the Alexandria database"}, "ground_state": {"method": "r²SCAN", "program": "dft", "energy_above_hull_meV_per_atom": 103, "magnetic_order": "none"}, "notes_on_the_results": {"notes": ["At Ru1, a coarser mesh of k-points changes the quadrupole coupling by 0.02 mm/s.", "At Ru2, a coarser mesh of k-points changes the quadrupole coupling by 0.01 mm/s.", "At Ru3, a coarser mesh of k-points changes the quadrupole coupling by 0.02 mm/s.", "So its gradient, in 10²¹ V/m², isn't given as a value: Vzz = −0.74 along b and η = 0.81.", "By Löwdin's projections, Ru1's d orbitals hold 7.30 electrons, and dxy + dx²−y² − (dxz + dyz)/2 − dz² is −0.14, with z along the axis of Vzz; Ru2's d orbitals hold 7.30 electrons, and dxy + dx²−y² − (dxz + dyz)/2 − dz² is −0.12, with z along the axis of Vzz; Ru3's d orbitals hold 7.31 electrons, and dxy + dx²−y² − (dxz + dyz)/2 − dz² is −0.11, with z along the axis of Vzz. These counts move charge from anions to cations, so they compare only between sites with like neighbours, and to about 0.03 electron. A positive imbalance makes Vzz more positive, but uneven p orbitals, which aren't counted, often outweigh it."]}, "run_times": {"this_property": ["r²SCAN single point with electric field gradients, 2 runs (8 atoms): 11 s (1,408 k-points) and 57 s (3,150 k-points) on 16 vCPUs.", "r²SCAN single point (8 atoms, 770 k-points): 26 s on 4 vCPUs (AMD EPYC).", "Together these used 20 vCPU-minutes."]}}